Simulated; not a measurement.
{"formula": "NbMo4Ir5", "space_group": "P4/mmm", "property": "optical response and colour of a metal", "method": {"name": "r²SCAN", "program": "dft", "known_error": "In our tests on 21 metals, its reflectance near 633 nm missed the measured one by 4 percentage points in the median, but by 19 to 28 in copper, TiN and AuAl₂, and in an earlier test by 38 in VN."}, "notes": ["The spectrum is that of independent particles, without local fields or spin–orbit coupling. The free electrons' damping isn't calculated, but taken as 0.1 eV. The transitions between bands are smeared by 0.1 eV, and their lifetimes, which would smooth peaks and dips, are left out.", "A reflectance is a flat surface's at normal incidence, and the colour is that of its mirror reflection in daylight. They and ε are means over polarisations. The film is free-standing and has that mean ε, and the sunlight is AM1.5G. The sphere is far smaller than the wavelength, and a value for a range is a mean over photon energy.", "The lowest plasmon is taken as the first energy at which ε₁ rises through zero with an ε₂ under 2, or under 5 if that zero is sharp."], "values": {"unscreened_plasma_energy_of_free_electrons_eV": 7.26, "least_unscreened_plasma_energy_over_polarisations_eV": 5.95, "polarisation_of_plasmon_and_onset": "across c", "lowest_plasmon_eV": null, "interband_onset_eV": null, "reflectance_percent": {"450 nm": 62, "550 nm": 62, "633 nm": 61, "650 nm": 61}, "permittivity_at_633_nm": {"ε1": 3.0, "ε2": 34}, "interband_ε2": {"0.5 eV": 31, "0.75 eV": 27, "1 eV": 33, "1.25 eV": 36, "1.5 eV": 35, "2 eV": 34, "3 eV": 29, "5 eV": 13}, "colour_CIELAB": {"L*": 83, "a*": -1, "b*": 0, "C*": 1}, "sunlight_absorbed_by_an_opaque_piece_percent": 34, "daylight_through_a_10_nm_film_percent": 11, "width_of_hyperbolic_range_eV": 0.0, "absorption_of_a_small_sphere_in_water_um2_per_um3": {"400 to 700 nm": 8.0, "700 to 1350 nm": 3.8}, "mean_interband_ε2_from_800_to_2500_nm": 32}, "structure": {"cell": {"a": 2.769, "c": 19.509}, "sites": [["Nb", "1a", 0, 0, 0], ["Mo", "2g", 0, 0, 0.2011], ["Mo", "2g", 0, 0, 0.4005], ["Ir", "1d", 0.5, 0.5, 0.5], ["Ir", "2h", 0.5, 0.5, 0.1051], ["Ir", "2h", 0.5, 0.5, 0.3021]], "relaxed_in": "r²SCAN", "starting_structure": "a calculated one from the Alexandria database"}, "ground_state": {"method": "r²SCAN", "program": "dft", "energy_above_hull_meV_per_atom": 41, "magnetic_order": "none"}, "notes_on_the_results": {"notes": ["The free electrons' plasma energy is 7.26 eV (7.8 across c and 5.9 along c). The plasmon is given for light polarised across c, where the crystal conducts best. That polarisation's ε₁ first rises through zero at 2.04 eV, but with an ε₂ of 34 that is too damped to count as a plasmon. That polarisation has no plasmon up to 24 eV.", "Up to 8 eV, the mean ε₂ of the transitions between bands has a local peak of 36 at 1.4 eV. For light polarised across c, the ε₂ of the transitions between bands is already over 1 at 0.3 eV, the lowest energy that is looked at, so no onset is given.", "At 633 nm, by axis, ε is −0.85 + 35i across c and 11 + 34i along c. Depending on the polarisation, it reflects 62% across c and 58% along c, a contrast of 4 points.", "The absorption of a small sphere of it in water has no strong, clear peak between 0.5 and 5 eV, but rises to 34 μm² per μm³ by 5 eV. The sphere's plasmon needs ε₁ near −3.5 and a small ε₂.", "From 1.12 eV to 2.03 eV, ε₁ is negative for one polarisation and positive for another, and that is the widest of several such stretches. But to count as hyperbolic it has to be larger in size than ε₂ in both, and no such range is 0.05 eV wide. Within that stretch it comes nearest at 1.32 eV, where ε is −7.4 + 42i across c and 5.3 + 30i along c."]}, "run_times": {"this_property": ["r²SCAN single point with independent-particle optics (10 atoms, 484 k-points, 242-point k-mesh for the optics, 176 bands, k·p interpolation between the k-points): 3.1 min on 4 vCPUs (AMD EPYC)."]}}